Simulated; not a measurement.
{"formula": "AgAsF6", "space_group": "R-3", "property": "shifts of the vibrations at Γ with pressure", "method": {"name": "harmonic modes at Γ, from force constants by perturbation theory in r²SCAN, in cells with 2% less and more volume, with the shape and atoms relaxed", "program": "The DFT code, with our own scripts for the modes and their slopes", "known_error": "In our tests on 14 insulators without moments, half of 62 measured slopes, all under 10 cm⁻¹ per GPa, were met within 0.4, and nine in ten within 1.1."}, "notes": ["A Grüneisen parameter is −d ln ν/d ln V, and a slope is that times the frequency over the bulk modulus, both at zero pressure and 0 K.", "In our tests, two codes' Grüneisen parameters differed by up to 0.15 for lines above 170 cm⁻¹, and mostly by up to 0.4 for those from 90 to 150, and none under 90 was compared. For a line near 90 cm⁻¹ that pressure softens fast, they were −5.9 and −4.4.", "Polar modes are taken at their transverse frequencies.", "The remaining notes are on the crystal's structure and ground state.", "r²SCAN puts Cu's and Ag's filled d levels too high, so such a compound's gap is typically 1 to 2 eV too narrow, and can close."], "caution": "Some of these results are doubtful; see the notes after them.", "structure": {"cell": {"a": 5.17, "c": 14.512}, "sites": [["Ag", "3a", 0, 0, 0], ["As", "3b", 0, 0, 0.5], ["F", "18f", 0.0377, 0.292, 0.4306]], "relaxed_in": "r²SCAN", "starting_structure": "a calculated one from the Alexandria database"}, "values": {"highest_mode_slope_cm-1_per_GPa": 7.0, "highest_mode_gruneisen_parameter": 0.17, "least_gruneisen_parameter_of_modes_from_50_cm-1": 0.0, "modes": [{"frequency_cm-1": 77, "symmetry": "Eg", "allowed_in": "Raman", "gruneisen_parameter": 1.7, "slope_cm-1_per_GPa": 7.6, "kinetic_energy_and_motion": "F 100%; turns AsF₆ groups"}, {"frequency_cm-1": 88, "symmetry": "Au", "allowed_in": "infrared", "gruneisen_parameter": 0.1, "slope_cm-1_per_GPa": 0.2, "kinetic_energy_and_motion": "Ag 61%, F 28%"}, {"frequency_cm-1": 91, "symmetry": "Eu", "allowed_in": "infrared", "gruneisen_parameter": 0.9, "slope_cm-1_per_GPa": 4.9, "kinetic_energy_and_motion": "Ag 62%, F 24%"}, {"frequency_cm-1": 127, "symmetry": "Ag", "allowed_in": "Raman", "gruneisen_parameter": 1.9, "slope_cm-1_per_GPa": 14.2, "kinetic_energy_and_motion": "F 100%; turns AsF₆ groups"}, {"frequency_cm-1": 233, "symmetry": "Eu", "allowed_in": "infrared", "gruneisen_parameter": 0.21, "slope_cm-1_per_GPa": 2.9, "kinetic_energy_and_motion": "F 99%; bends AsF₆ groups"}, {"frequency_cm-1": 256, "symmetry": "Au", "allowed_in": "infrared", "gruneisen_parameter": 0.5, "slope_cm-1_per_GPa": 7.7, "kinetic_energy_and_motion": "F 98%; bends AsF₆ groups"}, {"frequency_cm-1": 356, "symmetry": "Ag", "allowed_in": "Raman", "gruneisen_parameter": 0.22, "slope_cm-1_per_GPa": 4.8, "kinetic_energy_and_motion": "F 100%; bends AsF₆ groups"}, {"frequency_cm-1": 359, "symmetry": "Eg", "allowed_in": "Raman", "gruneisen_parameter": 0.23, "slope_cm-1_per_GPa": 4.9, "kinetic_energy_and_motion": "F 100%; bends AsF₆ groups"}, {"frequency_cm-1": 368, "symmetry": "Au", "allowed_in": "infrared", "gruneisen_parameter": 0.0, "slope_cm-1_per_GPa": 0.0, "kinetic_energy_and_motion": "F 64%, As 35%; bends AsF₆ groups"}, {"frequency_cm-1": 376, "symmetry": "Eu", "allowed_in": "infrared", "gruneisen_parameter": 0.07, "slope_cm-1_per_GPa": 1.5, "kinetic_energy_and_motion": "F 67%, As 33%; bends AsF₆ groups"}, {"frequency_cm-1": 549, "symmetry": "Eg", "allowed_in": "Raman", "gruneisen_parameter": 0.21, "slope_cm-1_per_GPa": 7.0, "kinetic_energy_and_motion": "F 100%; stretches As–F antisymmetrically"}, {"frequency_cm-1": 657, "symmetry": "Ag", "allowed_in": "Raman", "gruneisen_parameter": 0.17, "slope_cm-1_per_GPa": 6.5, "kinetic_energy_and_motion": "F 100%; stretches As–F symmetrically"}, {"frequency_cm-1": 658, "symmetry": "Eu", "allowed_in": "infrared", "gruneisen_parameter": 0.13, "slope_cm-1_per_GPa": 5.3, "kinetic_energy_and_motion": "F 73%, As 27%; stretches As–F antisymmetrically"}, {"frequency_cm-1": 667, "symmetry": "Au", "allowed_in": "infrared", "gruneisen_parameter": 0.17, "slope_cm-1_per_GPa": 7.0, "kinetic_energy_and_motion": "F 71%, As 29%; stretches As–F antisymmetrically"}], "bulk_modulus_GPa": 17, "percent_change_of_axes_for_1_percent_of_volume": {"a": 0.36, "c": 0.28}}, "ground_state": {"method": "r²SCAN", "program": "dft", "energy_above_hull_meV_per_atom": 0, "magnetic_order": "none"}, "notes_on_the_results": {"notes": ["In its harmonic spectrum, by frozen waves, a mode at Γ or on the zone's boundary is too soft, beside the calculation's noise, to be sure of its frequency or that it's real."]}, "run_times": {"this_property": ["r²SCAN relaxation in a fixed cell, 7 runs (8 atoms, 7×7×7 k-mesh): from 7 s (1 step) to 11 s (2 steps) on 16 vCPUs (AMD EPYC), summing to 62 s.", "r²SCAN DFPT Γ-point phonons with their ground state, 3 runs (8 atoms, 162 k-points): 9 to 13 s each on 16 vCPUs, summing to 31 s.", "Together these used 25 vCPU-minutes."]}}